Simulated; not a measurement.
{"formula": "Ag2NbV2S6", "space_group": "P-1", "property": "magnetic ordering temperature, exchange couplings and magnons", "method": {"name": "r²SCAN linear response, with a classical Monte Carlo", "program": "The DFT code and UppASD 6.0.2"}, "notes": ["The spins are turned slightly, with all the electrons free to relax, and the energy is mapped on E = −Σ J e·e over pairs of unit vectors, so a positive J favours parallel spins.", "The Curie–Weiss temperature is much rougher than an ordering temperature, and can have the wrong sign where couplings compete.", "A coupling's neighbours are the number of such pairs that an atom of its first site has, on average.", "With the same couplings, quantum spins S would have mean-field and Curie–Weiss temperatures (S + 1)/S times as large as these classical ones.", "The remaining notes are on the crystal's structure and ground state.", "r²SCAN can choose the wrong magnetic order, or give one to a crystal that really has none."], "caution": "Some of these results are doubtful; see the notes after them.", "values": {"neel_temperature_K": 198, "mean_field_temperature_K": 440, "curie_weiss_temperature_K": -61, "model_keeps_the_order": true, "magnon_bandwidth_meV": null, "mean_spins_with_what_they_induce_μB": {"V": 2.09}, "chief_couplings": [{"pair": "V–V", "distance_Å": 3.13, "neighbours": 1, "spins": "parallel", "J_meV": 47.7}, {"pair": "V–V", "distance_Å": 3.56, "neighbours": 1, "spins": "opposed", "J_meV": -18.8}, {"pair": "V–V", "distance_Å": 3.66, "neighbours": 1, "spins": "parallel", "J_meV": -1.1}, {"pair": "V–V", "distance_Å": 5.96, "neighbours": 2, "spins": "opposed", "J_meV": 7.2}, {"pair": "V–V", "distance_Å": 5.96, "neighbours": 4, "spins": "half opposed", "J_meV": 1.6}, {"pair": "V–V", "distance_Å": 6.68, "neighbours": 1, "spins": "opposed", "J_meV": -42.8}, {"pair": "V–V", "distance_Å": 6.79, "neighbours": 1, "spins": "opposed", "J_meV": -17.3}, {"pair": "V–V", "distance_Å": 7.24, "neighbours": 1, "spins": "parallel", "J_meV": -1.9}]}, "structure": {"cell": {"a": 5.962, "b": 5.963, "c": 7.341, "alpha": 82.71, "beta": 74.25, "gamma": 60.03}, "sites": [["Ag", "2i", 0.2446, 0.2403, 0.4655], ["Nb", "1a", 0, 0, 0], ["V", "2i", 0.3445, 0.3537, 0.9975], ["S", "2i", 0.0759, 0.334, 0.8013], ["S", "2i", 0.2697, 0.0024, 0.1959], ["S", "2i", 0.4052, 0.6641, 0.7875]], "relaxed_in": "r²SCAN", "starting_structure": "a calculated one from the Alexandria database"}, "ground_state": {"method": "r²SCAN", "program": "dft", "energy_above_hull_meV_per_atom": 50, "magnetic_order": "antiferromagnetic"}, "notes_on_the_results": {"notes": ["In this calculation it is an insulator, with a gap of 0.33 eV. That is judged on a k-mesh, between whose points so narrow a gap may close.", "All of one atom's couplings add up to: V +113 meV. In such a sum each counts as positive where it favours this order. The model fades them out between 7 and 14 Å, and each sum is of the faded ones, though the chief couplings are given whole. In the model, parallel spins lie 64 meV per spin above this order, with the structure held.", "Cooled in UppASD, the model ends in another collinear order, 0.36 meV per spin below this order. That gain is only 0.6% of the cooled state's energy. In that state the V–V pairs at 7.24 Å that are parallel in this order have a mean cosine of −1.00, and the V–V pairs at 10.57 Å that are parallel in this order have a mean cosine of −1.00. It differs only in how its layers are stacked, so it counts as the same.", "In one direction its order has next to no stiffness, since its layers or chains are hardly coupled or since couplings cancel, and a lone layer or chain of such spins never quite orders. So the Monte Carlo's figure is only an estimate: the temperature at which the order spreads across the finite sample that was simulated, or across one of its layers. Whether and where the real crystal orders would depend on its anisotropy and on quantum fluctuations, which are left out.", "Since this order isn't stable in the model, it has no magnons.", "The response is on a k-mesh of 72 points, with a smearing of 0.05 eV.", "The remaining notes are on the crystal's structure and ground state.", "The crystal's relaxation began in space group C2/m with 11 atoms in the primitive cell, and didn't keep that symmetry.", "Calculated moments can open a gap as narrow as this crystal's in one that is really a metal, as r²SCAN's do in TaSe₂, though a real gap may also be wider."]}, "run_times": {"this_property": ["r²SCAN single point (22 atoms, 36 k-points, spin-polarised, light settings): 14 s on 16 vCPUs (Intel Xeon).", "r²SCAN single point with exchange couplings (22 atoms, 72 k-points, spin-polarised): 4.1 min on 16 vCPUs (Intel Xeon).", "UppASD, classical Heisenberg Monte Carlo temperature scan with the model's ground state (4 spins and 200 couplings per cell, supercells of some thousands of spins): 3.1 min on 2 vCPUs (AMD EPYC).", "Together these used 75 vCPU-minutes."]}}